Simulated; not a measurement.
{"step": "CH2C(O)CHCHCH* → CH2C(O)CHCCH* + H*", "face": "Mo(110)", "about": "Part of a network of reactions for the thermal atomic layer deposition of Mo on itself. The slab was cut from the crystal at rev-vdW-DF2's lattice (a = 3.149 Å), and is 6.7 Å thick, with its lowest 50% of atoms held. In rev-vdW-DF2's tests of this slab with Cl, CO and an adatom, a finer k-mesh than the energies' moved an energy of adsorption by up to 0.03 eV (1.5%), a wider cell (where the site was the same) by 0.02 eV (0.8%), and more held layers by 0.02 eV (0.9%), where the percentages are of those energies' mean size. ", "method": "Plane-wave PAW DFT in our DFT code. rev-vdW-DF2 made the structures and vibrations, from starts that learned potentials proposed, and r²SCAN+rVV10, optB88-vdW and RPBE are single points on those structures. optB88-vdW is close kin to rev-vdW-DF2, so their agreement shows little, and RPBE has no dispersion, so it binds large fragments too weakly. A star marks what is adsorbed. Each fragment is alone in its cell on a clean face, where a film that grows is crowded and rough. Energies are electronic, with no zero-point energy unless they say so. The slab is Mo64, with its lowest 32 atoms held, in a cell of 1.12 nm² by 22.5 Å, with a dipole correction. Its k-mesh is 2×2 shifted for structures and 3×3 for energies, which are extrapolated from a Gaussian smearing of 0.2 eV. Each energy had a search for lower electronic states. rev-vdW-DF2's also tested for a magnet, and the other methods have spin only where it found one. Wavenumbers are with the slab held still, so by the reduced mass the stretch of a bond to one of its atoms is too low, by up to about half where that atom is much the lighter. Reactants and products are each at their lowest found, and apart, from runs that aren't among those timed here. Atoms count as bonded within 1.22 times the sum of their covalent radii plus 0.1 Å, and hollows of different stacking aren't told apart.", "search": "The learned potential PET-MAD began 18 scans and 40 guesses with the bonds half made, and refined the lowest, which it also tried at 24 other places. Another learned potential climbed from 32 copies of the lowest tops. DFT tried 4 of the lowest paths, and a lower one may exist. Moves between sites and conformers are taken to be faster than the step. One calculator jumped between all these structures, which is the likely cause of any warning on its trajectory's energy.", "known_errors": ["Against 15 barriers of small molecules on Ru, Rh, Ir and NiAl, derived from measurements (three are those of functionals that match molecular beams, one of them RPBE), the mean absolute error was 0.41 eV (46% of the mean size) in rev-vdW-DF2, 0.50 (55%) in r²SCAN+rVV10, 0.35 (39%) in optB88-vdW and 0.16 (18%) in RPBE. On average rev-vdW-DF2 put the 7 from the gas 0.56 eV (77%) too low, the 5 splittings on the surface 0.29 eV (31%) too low and the 3 recombinations 0.28 eV (22%) too high. In rev-vdW-DF2, 29 differences between them of over 0.2 eV (0.87 on average) were 58% off, and 86% had the right sign. So rev-vdW-DF2 missed our pass mark (0.2 eV and 25%, with differences under 50% off and 85% right in sign). RPBE met it. Trends between faces are barely tested. No measured case had a halogen, a precursor or a large ligand, or was on Mo or a silicide.", "A random 162 steps were searched again on PET-MAD alone, about three times as hard and from another seed. In rev-vdW-DF2 its top was over 0.1 eV lower (about 14% of a typical barrier) in 24, and that much higher in 11. Only 10 of the lower ones were converged saddles that lead to the products, and those were at most 0.5 eV lower.", "As a test of the program alone, VASP made r²SCAN+rVV10 single points on the same structures for 1099 steps of smaller fragments without spin. Its barriers differed from our DFT code's by a mean 0.004 eV (0.6% of their mean size), and by at most 0.03."], "outcome": "The top is a saddle that was converged on DFT's forces, with a negative curvature along its mode. DFT relaxations from its two sides gave the structures before and after it. Those could stop at 0.05 eV/Å, so either may be a shelf and no true minimum.", "top_above_the_reactants_eV": {"rev-vdW-DF2": 0.59, "r²SCAN+rVV10": 0.63, "optB88-vdW": 0.64, "RPBE": 0.6, "range": "0.05 eV, 8% of their mean size (0.05 eV without RPBE)"}, "reaction_energy_eV": {"rev-vdW-DF2": -0.45, "r²SCAN+rVV10": -0.49, "optB88-vdW": -0.42, "RPBE": -0.47, "range": "0.07 eV, 15% of their mean size (0.07 eV without RPBE)", "signs": "agree"}, "rates": {"about": "By transition-state theory, at kT/h over the highest in free energy of the top and the two sides, with no tunnelling, diffusion or count of equivalent paths. Where two fragments meet, a constant is per site, and is to be multiplied by both coverages. The adsorbate's atoms vibrate harmonically on a rigid slab, with imaginary modes and those under 50 cm⁻¹ raised to that, which understates the entropy of what is loosely bound.", "°C": [200, 300, 400], "forward": {"rev-vdW-DF2_zero_point_change_to_the_top_eV": -0.14, "rev-vdW-DF2_prefactor_over_the_top_at_300_°C_per_s": "9.0e+12", "log10_rate_constant_per_s": {"rev-vdW-DF2": [8.1, 9.0, 9.7], "r²SCAN+rVV10": [7.7, 8.7, 9.4], "optB88-vdW": [7.6, 8.6, 9.3], "RPBE": [8.0, 9.0, 9.6], "range": [0.5, 0.4, 0.4], "range_without_RPBE": [0.5, 0.4, 0.4]}}, "backward": {"rev-vdW-DF2_zero_point_change_to_the_top_eV": -0.02, "rev-vdW-DF2_prefactor_over_the_top_at_300_°C_per_s": "9.2e+12", "log10_rate_constant_per_s": {"rev-vdW-DF2": [2.0, 4.0, 5.4], "r²SCAN+rVV10": [1.2, 3.3, 4.8], "optB88-vdW": [1.9, 3.9, 5.3], "RPBE": [1.8, 3.8, 5.2], "range": [0.8, 0.7, 0.6], "range_without_RPBE": [0.8, 0.7, 0.6]}}}, "in_rev-vdW-DF2": {"apart": {"CH2C(O)CHCHCH*": "C to 3 Mo; H to 1 Mo; C to 1 Mo (×2); C to 2 Mo (×2); O to 2 Mo", "CH2C(O)CHCCH*": "C to 3 Mo (×2); C to 1 Mo (×3); O to 2 Mo", "H*": "H to 3 Mo"}, "along_the_path": {"before": {"eV_against_the_top_on_the_structures_mesh": -0.33, "parting_C3–H4_Å": 1.11, "bonded": "C to 3 Mo; C to 2 Mo; C to 1 Mo (×3); O to 2 Mo"}, "top": {"eV_against_the_top_on_the_structures_mesh": 0.0, "parting_C3–H4_Å": 1.43, "bonded": "C to 3 Mo (×2); H to 1 Mo; C to 1 Mo (×3); O to 2 Mo"}, "after": {"eV_against_the_top_on_the_structures_mesh": -1.08, "parting_C3–H4_Å": 3.11, "bonded": "C to 3 Mo (×2); H to 3 Mo; C to 1 Mo (×3); O to 2 Mo"}}, "at_the_top": {"bonds_to_the_slab_Å": {"C1–Mo(s)": [2.19, 2.24, 2.34], "C3–Mo(s)": [2.12, 2.27, 2.62], "H4–Mo(s)": [1.83], "C5–Mo(s)": [2.27], "C7–Mo(s)": [2.59], "C8–Mo(s)": [2.31], "O11–Mo(s)": [2.12, 2.25]}, "own_bonds_Å": {"C1–C3": 1.46, "C3–C5": 1.45, "C5–C7": 1.42, "C7–C8": 1.44, "C7–O11": 1.37}, "bader_charge_e": -2.02, "bader_charges_e": {"C1": -0.61, "C3": -0.41, "C5": -0.14, "C7": 0.46, "C8": -0.25, "O11": -1.11}, "work_function_eV": {"clean": 4.84, "with_it": 4.41}, "d_band_centre_of_the_bonded_atoms_when_clean_eV": -0.21, "largest_move_of_a_slab_atom_Å": 0.21, "wavenumbers_cm-1": "801i 141 206 241 302 329 359 384 419 439 487 549 574 609 668 690 740 792 844 861 895 985 1024 1172 1241 1273 1374 1425 1615 2932 2988 3069 3080", "structure_Å": "C1 0.00 0.00 1.58; H2 0.38 -0.33 2.56; C3 -0.87 1.17 1.60; H4 -0.19 2.43 1.65; C5 -2.12 1.55 2.23; H6 -2.22 2.50 2.75; C7 -3.25 0.68 2.14; C8 -4.61 1.09 2.39; H9 -4.71 2.04 2.93; H10 -5.26 0.30 2.79; O11 -3.01 -0.61 1.76; Mo(s) -1.46 -0.95 0.18; Mo(s) 1.30 -0.89 0.06; Mo(s) 0.52 1.75 0.11; Mo(s) -2.33 1.77 -0.03; Mo(s) -5.07 1.66 0.21; Mo(s) -4.21 -0.90 0.03"}}, "run_times": ["a search for a fragment's poses with the learned potential PET-MAD (75 atoms): 421 s on 16 vCPUs (AMD EPYC).", "a search for a step's saddles with the learned potential PET-MAD (75 atoms): 557 s on 16 vCPUs (AMD EPYC).", "rev-vdW-DF2 search for a saddle and its ends in our DFT code, with the learned potential PET-MAD choosing the steps, 2 runs (75 atoms): 686 to 698 s each on 16 vCPUs (AMD EPYC).", "rev-vdW-DF2 relaxation of a slab in our DFT code (64 atoms): 29 s on 16 vCPUs (AMD EPYC).", "rev-vdW-DF2 single point on a slab in our DFT code, with a search for lower electronic states, 3 runs (64 to 75 atoms): 19 to 310 s each on 16 vCPUs (AMD EPYC).", "r²SCAN+rVV10 single point on a slab in our DFT code, with a search for lower electronic states, 2 runs (64 to 75 atoms): 123 to 171 s each on 16 vCPUs (AMD EPYC).", "optB88-vdW single point on a slab in our DFT code, with a search for lower electronic states, 2 runs (64 to 75 atoms): 37 to 52 s each on 16 vCPUs (AMD EPYC).", "RPBE single point on a slab in our DFT code, with a search for lower electronic states, 2 runs (64 to 75 atoms): 32 to 45 s each on 16 vCPUs (AMD EPYC).", "searches for saddles and their ends with a learned potential, and not DFT (75 atoms): 16 s on one shared H100.", "rev-vdW-DF2 force constants of an adsorbate by finite differences in our DFT code, 2 runs (75 atoms): 461 to 500 s each on 16 vCPUs (AMD EPYC)."]}